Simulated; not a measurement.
{"formula": "Pr2Mn3Sb4S12", "space_group": "P-1", "property": "phonon spectrum", "method": {"name": "harmonic phonons by finite displacements in r²SCAN", "program": "Our DFT code for the forces and phonopy 4.13 for the interpolation, with our own scripts for the force constants and sums", "known_error": "In our tests of r²SCAN, 11 of 136 crystals with a measured structure had an imaginary mode, and in 7 crystals whose lowest mode was at 20i to 73i cm⁻¹, VASP's lay within 9 cm⁻¹ of it."}, "notes": ["The force constants are from frozen waves at 8 distinct wavevectors, on a superlattice that is at least 7 Å across.", "The LO–TO splitting is from Born charges and ε∞ found by perturbation theory in our DFT code with PBEsol+U, on the crystal as relaxed in PBEsol+U, with a U of 3.9 eV on Mn, so the longitudinal modes and the highest frequency are less sure than the rest.", "The optical frequencies at Γ are without the shift of the longitudinal modes.", "The zone's boundary is listed only where a wave doubles the cell.", "The dispersion's lines are in the reciprocal axes of the conventional cell, and run from Γ up to the wave that doubles the primitive cell. A point with * is interpolated, which is least sure for the lowest branches, and can make a real mode imaginary. At ζ = 0 the longitudinal modes have their shift for that direction. On a superlattice under 10 Å across, a low mode with * can be off by half or more, as one was in our test of HfVGe.", "A negative frequency is an imaginary one.", "Wavevectors q are in the reciprocal axes of the conventional cell.", "Our tests of these vibrations against measurement had no crystal with a partly filled 4f shell in the core.", "The values leave out spin–orbit coupling.", "The remaining notes are on the crystal's structure and ground state.", "Pr is calculated as trivalent, with its 4f electrons held in the core, so their moment and levels are left out. Its PAW file is pslibrary's, regenerated with an added f projector that was set by agreement with VASP.", "The ground state's values with spin–orbit coupling are our DFT code's without it, plus the changes that VASP finds in r²SCAN, since our DFT code can't add it with our PAW files that hold 4f electrons in the core.", "r²SCAN can choose the wrong magnetic order, or give one to a crystal that really has none."], "caution": "Some of these results are doubtful; see the notes after them.", "structure": {"cell": {"a": 3.925, "b": 10.238, "c": 12.189, "alpha": 93.56, "beta": 98.19, "gamma": 100.91}, "sites": [["Pr", "2i", 0.1187, 0.3441, 0.861], ["Mn", "1a", 0, 0, 0], ["Mn", "2i", 0.2297, 0.9952, 0.3831], ["Sb", "2i", 0.2702, 0.7378, 0.8199], ["Sb", "2i", 0.4735, 0.6653, 0.4494], ["S", "2i", 0.0953, 0.4722, 0.6493], ["S", "2i", 0.136, 0.0842, 0.1967], ["S", "2i", 0.1847, 0.8629, 0.5442], ["S", "2i", 0.2633, 0.439, 0.1038], ["S", "2i", 0.4139, 0.8223, 0.0224], ["S", "2i", 0.4864, 0.195, 0.709]], "relaxed_in": "r²SCAN", "starting_structure": "a measured one from the Crystallography Open Database"}, "values": {"has_imaginary_modes": true, "most_imaginary_frequency_cm-1": -30, "most_imaginary_at": "q = (1/2, 1/2, 0)", "highest_frequency_cm-1": 338, "optical_frequencies_at_gamma_cm-1": [24, 27, 36, 51, 54, 57, 64, 67, 69, 76, 78, 80, 82, 86, 96, 97, 112, 112, 118, 124, 133, 138, 138, 146, 153, 157, 158, 169, 174, 181, 181, 183, 191, 199, 199, 201, 202, 206, 211, 214, 217, 226, 227, 233, 238, 241, 250, 251, 259, 260, 272, 276, 288, 293, 302, 303, 314, 317, 336, 336], "highest_longitudinal_frequency_at_gamma_cm-1": 337, "frequencies_at_zone_boundary_cm-1": {"q = (1/2, 1/2, 0)": [-30, -25, 46, 50, 67, 72, 77, 78, 81, 82, 86, 87, 88, 94, 96, 97, 103, 106, 113, 116, 119, 126, 134, 134, 141, 148, 152, 152, 158, 166, 171, 173, 178, 187, 192, 192, 196, 200, 202, 206, 214, 218, 220, 226, 235, 235, 237, 241, 244, 248, 251, 253, 256, 261, 263, 276, 282, 299, 301, 307, 313, 324, 330], "q = (1/2, 1/2, 1/2)": [-29, -24, 47, 49, 66, 75, 75, 78, 78, 84, 87, 87, 89, 91, 95, 99, 100, 103, 115, 116, 126, 130, 130, 133, 142, 144, 147, 154, 160, 166, 173, 175, 177, 187, 190, 192, 197, 198, 205, 206, 214, 214, 219, 230, 231, 238, 238, 241, 244, 245, 249, 254, 259, 262, 265, 274, 283, 298, 302, 307, 314, 325, 327], "q = (1/2, 0, 1/2)": [-25, -19, 49, 51, 68, 72, 73, 79, 82, 82, 85, 86, 91, 93, 96, 102, 103, 103, 112, 112, 122, 125, 135, 135, 143, 148, 151, 151, 158, 163, 169, 179, 182, 183, 188, 194, 196, 199, 206, 209, 213, 213, 220, 226, 230, 238, 239, 243, 246, 248, 251, 254, 254, 260, 263, 275, 284, 298, 300, 311, 314, 325, 326], "q = (1/2, 0, 0)": [-25, -22, 51, 51, 68, 69, 76, 79, 81, 83, 85, 88, 89, 94, 95, 96, 103, 106, 107, 116, 118, 131, 132, 138, 143, 145, 149, 152, 161, 163, 168, 176, 181, 182, 190, 195, 199, 199, 205, 207, 211, 219, 220, 224, 231, 234, 237, 245, 246, 247, 247, 255, 258, 259, 264, 277, 282, 299, 300, 308, 313, 325, 328], "q = (0, 0, 1/2)": [21, 24, 28, 31, 33, 35, 41, 55, 59, 63, 67, 72, 73, 79, 82, 86, 87, 92, 95, 97, 116, 120, 124, 134, 135, 138, 146, 150, 154, 164, 166, 176, 182, 189, 192, 195, 197, 200, 200, 206, 211, 217, 219, 222, 224, 229, 232, 237, 239, 249, 251, 262, 268, 272, 278, 283, 291, 300, 319, 319, 330, 333, 338], "q = (0, 1/2, 0)": [22, 26, 31, 33, 37, 39, 51, 54, 57, 60, 61, 64, 73, 73, 81, 83, 87, 88, 97, 105, 124, 125, 132, 136, 137, 141, 143, 152, 156, 164, 168, 175, 176, 184, 194, 196, 198, 200, 201, 204, 211, 216, 217, 219, 226, 231, 232, 238, 244, 253, 255, 261, 268, 276, 288, 290, 299, 304, 307, 309, 318, 336, 336], "q = (0, 1/2, 1/2)": [24, 26, 32, 34, 36, 48, 52, 55, 56, 60, 63, 64, 66, 73, 81, 87, 97, 101, 102, 104, 111, 114, 121, 132, 133, 141, 146, 151, 158, 165, 177, 179, 181, 184, 192, 194, 197, 198, 202, 208, 214, 216, 218, 219, 222, 224, 229, 239, 244, 250, 253, 268, 269, 275, 278, 282, 292, 300, 318, 318, 324, 334, 335]}, "dispersion_cm-1": {"(ζ, 0, 0)": {"ζ = 0": [0, 0, 0, 27, 31, 36, 51, 57, 63, 64, 67, 76, 78, 79, 80, 82, 86, 97, 97, 112, 113, 118, 125, 135, 138, 146, 150, 153, 157, 169, 174, 177, 181, 183, 191, 197, 199, 199, 201, 205, 211, 214, 216, 224, 226, 233, 234, 241, 250, 251, 259, 260, 272, 274, 276, 288, 301, 303, 304, 314, 317, 336, 336], "ζ = 1/8*": [-30, -9, 29, 39, 49, 53, 54, 59, 63, 69, 74, 78, 81, 83, 85, 92, 93, 98, 99, 113, 117, 117, 125, 134, 136, 143, 154, 157, 161, 165, 172, 175, 185, 185, 189, 193, 195, 201, 204, 207, 212, 215, 220, 223, 223, 234, 239, 242, 245, 255, 257, 262, 265, 271, 276, 286, 297, 302, 303, 310, 317, 333, 334], "ζ = 1/4*": [-22, 20, 36, 49, 56, 58, 62, 68, 74, 80, 81, 83, 87, 90, 97, 100, 101, 105, 109, 114, 119, 126, 128, 133, 136, 139, 151, 157, 162, 165, 168, 176, 177, 181, 187, 192, 197, 204, 210, 210, 212, 218, 221, 225, 227, 232, 239, 243, 247, 252, 254, 260, 262, 264, 272, 279, 289, 300, 302, 306, 315, 329, 331], "ζ = 1/2": [-25, -22, 51, 51, 68, 69, 76, 79, 81, 83, 85, 88, 89, 94, 95, 96, 103, 106, 107, 116, 118, 131, 132, 138, 143, 145, 149, 152, 161, 163, 168, 176, 181, 182, 190, 195, 199, 199, 205, 207, 211, 219, 220, 224, 231, 234, 237, 245, 246, 247, 247, 255, 258, 259, 264, 277, 282, 299, 300, 308, 313, 325, 328]}, "(0, ζ, 0)": {"ζ = 0": [0, 0, 0, 24, 27, 36, 51, 54, 57, 64, 67, 70, 76, 78, 79, 83, 86, 96, 97, 112, 113, 118, 125, 137, 138, 140, 146, 156, 157, 164, 169, 177, 181, 182, 191, 193, 199, 200, 201, 205, 211, 214, 217, 223, 226, 230, 233, 241, 247, 250, 258, 260, 271, 272, 287, 288, 297, 302, 303, 314, 317, 336, 337], "ζ = 1/4*": [17, 20, 26, 27, 32, 36, 48, 54, 55, 60, 66, 67, 73, 80, 81, 84, 88, 88, 99, 107, 117, 122, 129, 135, 140, 140, 145, 154, 156, 165, 168, 176, 177, 185, 192, 196, 198, 200, 200, 206, 211, 214, 218, 222, 224, 231, 233, 239, 244, 253, 256, 260, 270, 274, 288, 289, 298, 303, 304, 312, 318, 336, 337], "ζ = 1/2": [22, 26, 31, 33, 37, 39, 51, 54, 57, 60, 61, 64, 73, 73, 81, 83, 87, 88, 97, 105, 124, 125, 132, 136, 137, 141, 143, 152, 156, 164, 168, 175, 176, 184, 194, 196, 198, 200, 201, 204, 211, 216, 217, 219, 226, 231, 232, 238, 244, 253, 255, 261, 268, 276, 288, 290, 299, 304, 307, 309, 318, 336, 336]}, "(0, 0, ζ)": {"ζ = 0": [0, 0, 0, 24, 27, 36, 51, 54, 57, 64, 67, 69, 76, 78, 79, 82, 86, 96, 97, 113, 113, 118, 125, 138, 138, 139, 146, 154, 157, 158, 169, 175, 181, 183, 188, 191, 199, 200, 201, 206, 211, 214, 216, 222, 226, 228, 233, 238, 241, 250, 254, 260, 262, 272, 277, 288, 297, 303, 314, 316, 325, 336, 336], "ζ = 1/4*": [14, 17, 24, 28, 28, 35, 45, 55, 58, 62, 69, 71, 74, 78, 81, 85, 86, 95, 96, 101, 115, 123, 127, 131, 136, 141, 146, 151, 155, 161, 169, 176, 181, 186, 190, 193, 198, 199, 202, 206, 212, 213, 218, 223, 225, 228, 233, 238, 240, 249, 252, 261, 265, 272, 277, 286, 293, 302, 315, 319, 327, 334, 338], "ζ = 1/2": [21, 24, 28, 31, 33, 35, 41, 55, 59, 63, 67, 72, 73, 79, 82, 86, 87, 92, 95, 97, 116, 120, 124, 134, 135, 138, 146, 150, 154, 164, 166, 176, 182, 189, 192, 195, 197, 200, 200, 206, 211, 217, 219, 222, 224, 229, 232, 237, 239, 249, 251, 262, 268, 272, 278, 283, 291, 300, 319, 319, 330, 333, 338]}}, "density_of_states": {"bin_width_cm-1": 20, "percent_of_modes": [1, 3, 5, 7, 9, 7, 6, 6, 6, 8, 8, 8, 8, 6, 4, 5, 4], "percent_imaginary": 1.6}, "mean_frequency_cm-1": null, "zero_point_energy_meV_per_atom": null, "vibrational_entropy_J_per_K_mol_atoms": null, "isochoric_heat_capacity_J_per_K_mol_atoms": null}, "ground_state": {"method": "r²SCAN", "program": "our DFT code", "energy_above_hull_meV_per_atom": 9, "magnetic_order_without_4f_moments": "antiferromagnetic"}, "notes_on_the_results": {"notes": ["There are imaginary modes at 4 of the 8 wavevectors that were calculated. The lowest calculated mode is 30i cm⁻¹ at q = (1/2, 1/2, 0). It has 86% of its kinetic energy on Sb, and moves the atoms mostly along b. Sb moves furthest. So the crystal would distort at 0 K, unless zero-point motion prevents it. Heat can make such a structure stable, which harmonic phonons can't show.", "The sums over the modes don't count as values, since they need every mode to be real. With every imaginary mode, which is 1.6% of all, taken as a real one of the same size, the sums over the zone give a mean frequency of 172 cm⁻¹, a zero-point energy of 32.0 meV per atom, and at 298 K an entropy of 34.8 and a heat capacity of 23.3 J/(K·mol of atoms).", "The forces are those of its calculated antiferromagnetic order at 0 K.", "The remaining notes are on the crystal's structure and ground state.", "The crystal's relaxation began in space group C2/m with 21 atoms in the primitive cell, and didn't keep that symmetry.", "Without a U, the gap in r²SCAN of a compound with moments on an open d shell can be several times too narrow."]}, "run_times": {"this_property": ["Our DFT code, r²SCAN single point, 308 runs (spin-polarised): from 24 s (42 atoms, 32 k-points) to 5.6 min (84 atoms, 16 k-points) on 16 vCPUs, summing to 7.2 h.", "Our DFT code, PBEsol+U single point, 2 runs (42 atoms, spin-polarised): 76 s (12 k-points) and 1.8 min (48 k-points) on 16 vCPUs (Intel Xeon).", "Our DFT code, PBEsol+U relaxation (42 atoms, 12 k-points, spin-polarised, 14 steps): 5.7 min on 16 vCPUs (Intel Xeon).", "Our DFT code, PBEsol+U single point with band energies, 3 runs (42 atoms, 48 k-points, spin-polarised): from 1.8 min (bands at 44 k-points) to 1.9 min (bands at 68 k-points) on 16 vCPUs, summing to 5.5 min.", "Our DFT code, PBEsol+U DFPT permittivity and Born charges with their ground state (42 atoms, 24 k-points, spin-polarised): 28 min on 32 vCPUs (Intel Xeon).", "phonopy, phonon spectrum and thermal properties from given force constants (21 atoms): 27 s on 4 vCPUs (Intel Xeon).", "phonopy, phonon density of states from given force constants (21 atoms): 6 s on 4 vCPUs (Intel Xeon).", "phonopy, phonon dispersion from given force constants (21 atoms): 2 s on 4 vCPUs (Intel Xeon).", "Together these used 133 vCPU-hours."]}}